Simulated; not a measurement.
{"formula": "Li2MgGeO4", "space_group": "Pmn2_1", "property": "spin–orbit splittings at the band edges", "method": {"name": "r²SCAN with spin–orbit coupling", "program": "dft", "known_error": "In our tests on 11 semiconductors with no atom heavier than tellurium, r²SCAN's split-off energies were typically 5% under the measured ones (in Carrier and Wei, arXiv:cond-mat/0403409), while its gaps are usually too narrow, and its spin splittings have had only one test against measurement (Sakano et al., arXiv:1205.3005)."}, "notes": ["The bands, and so the gap, were made self-consistent with spin–orbit coupling, with no atom moved.", "Coordinates of k are in the reciprocal axes of the conventional cell.", "The remaining notes are on the crystal's structure and ground state.", "The gap in r²SCAN is typically 20 to 30% too narrow, by our tests."], "values": {"r²SCAN_gap_without_the_coupling_eV": 4.72, "r²SCAN_gap_with_the_coupling_eV": 4.72, "valence_top_at": "zone-boundary point k = (0, 0.5, 0)", "conduction_bottom_at": "Γ", "valence_spin_splitting_meV": 0, "valence_spin_splitting_coefficient_α_eV_Å": "under 0.05", "conduction_spin_splitting_meV": 0, "conduction_spin_splitting_coefficient_α_eV_Å": "under 0.05"}, "measured": ["Measured: band gap 5.47 eV (orthorhombic Pmn2_1, powder, 300 K, diffuse reflectance spectroscopy)."], "structure": {"cell": {"a": 6.305, "b": 5.464, "c": 4.982}, "sites": [["Li", "4b", 0.2491, 0.1672, 0], ["Mg", "2a", 0, 0.332, 0.4996], ["Ge", "2a", 0, 0.6736, 0.0073], ["O", "2a", 0, 0.3666, 0.8953], ["O", "2a", 0, 0.6695, 0.3609], ["O", "4b", 0.2307, 0.8238, 0.8951]], "relaxed_in": "r²SCAN", "starting_structure": "a calculated one from the Materials Project"}, "ground_state": {"method": "r²SCAN", "program": "dft", "energy_above_hull_meV_per_atom": 0, "magnetic_order": "none"}, "notes_on_the_results": {"notes": ["Without the coupling, neither edge is a threefold level that lies clear of the other bands, so no split-off energy is given.", "Spins at the valence edge: the band's two branches lie within 1 meV of each other. Near the zone-boundary point k = (0, 0.5, 0) they have no splitting that is linear in k, or one with a coefficient under 0.05 eV Å. The fit gives about 0.017, which is too small to be resolved here.", "Spins at the conduction edge: the band's two branches lie within 1 meV of each other. Near Γ they have no splitting that is linear in k, or one with a coefficient under 0.05 eV Å."]}, "run_times": {"this_property": ["r²SCAN+SOC single point with band energies (16 atoms, 54 k-points, with a search for the band edges over many further k-points): 27 s on 16 vCPUs (AMD EPYC)."]}}